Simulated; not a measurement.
{"material": "amorphous In₄₉Ga₁₉Sn₁₈Zn₁₄ oxide", "nominal_atomic_percent": {"Ga": 7.54, "In": 19.44, "O": 60.32, "Sn": 7.14, "Zn": 5.56}, "how_its_cells_were_made": "The learned potential PET-MAD-S 1.6 cooled 6 melts of about 99 atoms (starting temperature 2900 to 3500 K) at 65 to 77 K/ps, with its pressure corrected to DFT's, to 45% of their starting temperature, and then to 300 K in a few ps. VASP, in r²SCAN+rVV10 without spin, then relaxed each glass's atoms and volume at 0 K. Springs kept the hot anions from pairing. So fast a quench leaves more disorder than a real glass has, and the composition may really crystallise or unmix.", "cell": "Number 6 of 6. One cell's values scatter about the glass's.", "atoms_in_the_cell": {"Ga": 8, "In": 18, "O": 58, "Sn": 7, "Zn": 5}, "structure": {"method": "A learned potential's quench, last relaxed in r²SCAN+rVV10 by our DFT code.", "cubic_cell_side_angstrom": 10.685, "positions_angstrom": {"Ga": [[3.81, 0.03, 5.76], [7.37, 1.13, 8.17], [4.15, 7.63, 2.85], [4.47, 6.21, 6.69], [10.39, 2.11, 2.99], [6.02, 8.43, 5.0], [0.72, 8.11, 9.86], [7.2, 7.12, 8.07]], "In": [[4.39, 6.78, 10.23], [7.64, 2.65, 2.07], [1.17, 9.64, 3.64], [6.73, 1.1, 5.23], [1.91, 0.42, 8.47], [1.8, 8.01, 6.84], [4.4, 4.19, 2.09], [9.86, 0.36, 10.62], [4.32, 3.16, 7.23], [9.9, 2.65, 8.01], [0.56, 3.32, 0.27], [2.76, 1.93, 3.31], [2.8, 9.53, 0.75], [4.99, 0.12, 2.8], [9.81, 10.08, 7.07], [6.64, 9.02, 0.31], [9.67, 4.46, 4.69], [9.49, 7.52, 4.82]], "O": [[8.94, 4.26, 6.71], [0.54, 1.73, 9.63], [2.24, 8.11, 2.62], [0.29, 8.92, 5.64], [5.84, 7.47, 6.63], [2.14, 0.44, 4.89], [2.33, 4.05, 6.83], [6.3, 2.32, 6.86], [8.78, 10.64, 8.88], [0.69, 9.67, 0.29], [1.94, 4.84, 0.17], [6.57, 2.42, 0.38], [6.01, 8.11, 9.21], [0.16, 5.94, 5.83], [0.0, 4.38, 8.86], [4.71, 8.25, 1.12], [4.65, 1.3, 4.48], [5.89, 0.35, 8.95], [2.8, 10.68, 2.44], [5.52, 10.65, 0.89], [3.29, 9.43, 7.16], [8.35, 10.04, 1.0], [5.67, 10.11, 6.1], [8.04, 2.74, 8.92], [6.31, 4.08, 2.96], [8.48, 5.92, 3.89], [3.51, 6.01, 2.11], [2.97, 6.66, 5.61], [7.76, 8.92, 4.49], [5.23, 4.67, 6.13], [6.73, 5.31, 8.4], [8.76, 6.87, 9.19], [8.66, 7.35, 6.78], [3.7, 6.11, 8.38], [2.47, 7.67, 10.48], [0.9, 6.82, 8.34], [0.34, 1.17, 7.1], [0.04, 6.93, 0.49], [3.26, 1.39, 7.07], [7.16, 0.68, 3.2], [8.86, 2.84, 3.73], [7.58, 7.47, 1.43], [3.32, 3.85, 3.95], [5.51, 5.29, 0.48], [4.54, 9.11, 4.01], [9.55, 2.13, 1.16], [4.12, 2.23, 1.56], [0.83, 5.54, 3.3], [1.22, 2.61, 2.13], [8.32, 0.74, 6.5], [3.27, 0.31, 9.99], [8.09, 4.73, 0.87], [10.23, 0.35, 3.41], [0.69, 3.2, 4.75], [0.73, 9.34, 8.34], [10.1, 8.46, 3.06], [4.85, 3.18, 9.28], [5.71, 6.91, 3.68]], "Sn": [[6.75, 4.1, 9.99], [9.86, 5.91, 7.73], [8.65, 9.85, 2.93], [4.88, 1.47, 10.41], [1.96, 4.95, 4.94], [1.58, 6.37, 1.62], [7.03, 5.89, 2.51]], "Zn": [[7.0, 4.17, 6.76], [8.91, 6.46, 0.37], [1.99, 5.14, 8.76], [1.63, 2.1, 6.03], [5.16, 9.49, 7.95]]}}, "density": {"method": "The volume that VASP's r²SCAN+rVV10 gave after the learned potential's quench.", "known_error": "It was 4% from the measured density (root mean square) in 45 oxide glasses and dense films.", "g_per_cm3": 6.41}, "thermal_conductivity": {"method": "Calculated by the harmonic theory of Allen and Feldman, in r²SCAN+rVV10 without spin, by our plane-wave PAW DFT code. That relaxed the cell's atoms again at its volume, to 0.003 eV/Å, and found its force constants by perturbation theory, at 500 eV and Γ. They were interpolated to 4×4×4 wavevectors, with the long-ranged forces of the Born charges. A mode's diffusivity sums its couplings to the others by the heat flux, and we gave that sum's delta function a Gaussian's standard deviation of 1.1 meV, which is four spacings of the lower half of the modes. The modes have Bose–Einstein statistics, and the structure is frozen at every temperature. Anharmonicity, the long free paths of sound waves, any electrons' heat and a film's interfaces are left out.", "known_error": "It usually reads low, and it failed its check on films. For about 55 bulk oxide glasses at room temperature, it gave a median 0.8 of the measured value, and 0.65 to 1.1 for eight in ten. About a quarter of those were measured as diffusivities, which we multiplied by our own heat capacities. For 19 oxide and nitride films the median was 0.8 too, but that range was 0.5 to 1.6, and it predicted the changes between one laboratory's films no better than assuming none. In–Zn and In–Ga–Zn oxides read 0.45 to 0.75, and no oxide of Hf or Zr could be checked. Other temperatures are nearly unchecked, and the cold values can be much lower still, as Si₃N₄'s was at 100 K.", "at_300_k_w_per_m_k": 0.796, "along_x_y_and_z_at_300_k_w_per_m_k": [0.838, 0.823, 0.728], "by_temperature_w_per_m_k": {"100 K": 0.445, "150 K": 0.585, "200 K": 0.683, "250 K": 0.75, "300 K": 0.796, "400 K": 0.853, "500 K": 0.883, "600 K": 0.901}}, "dielectric_response": {"method": "Perturbation theory in r²SCAN+rVV10 by our DFT code, on a shifted 2×2×2 mesh, with the ions' part from the harmonic modes at Γ. One soft mode can dominate that part in a cell.", "known_error": "These weren't themselves checked against measurements. In 356 oxide cells both constants were a median 2% above those of a method in VASP, whose static constant erred by about 25% against measured oxides. That one was 1.6 to 1.8 times too high for five of nine films with much La or Zr, and only 0.4 to 0.6 of the four highest measured constants, those of Nb₂O₅, SrTa₂O₆, LaLuO₃ and a bismuth borate.", "electronic_dielectric_constant": 4.27, "static_dielectric_constant": 21.0, "mean_born_charges_e": {"Ga": 3.01, "In": 3.26, "O": -2.1, "Sn": 4.0, "Zn": 2.15}}, "run_times": ["r²SCAN+rVV10 relaxation, perturbation theory with a field and Allen–Feldman sums in our DFT code (96 atoms): 628 s on 16 vCPUs (AMD EPYC)."]}